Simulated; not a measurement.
{"material": "amorphous SiO₂/largely crystalline HfO₂ with an oxide layer of 75% Tb and 25% Ti", "family": "dipole layers between amorphous silica and largely crystalline hafnia", "design": {"dopant": "Ti", "codopant": "Tb", "share": 75}, "added_cations_1e14_per_cm2": {"Tb": 5.44, "Ti": 1.81}, "method": "Learned potentials made this structure. NEP89 quenched the two films, and PET-MAD relaxed them, and then, with every mass set to 25 u, melted the middle of the stack at 5000 K, held it at 3200 K for 4.5 ps, cooled it to 1400 K in 9 ps and then to 100 K, and relaxed it. r²SCAN in our DFT code at 500 eV (PAW, Γ point, dipole correction) then relaxed it for up to 12 steps, towards 0.12 eV/Å. Atoms tagged 0 stayed where the potentials put them, and those tagged 2 moved as one body. The undoped stacks' and crystalline oxides' values were calculated beforehand in our DFT code, with the same PAW files. A threshold shift is the vacuum step of a blank, which is the same stack with a layer of HfO₂, less this stack's. The learned potential is poor for open 4f shells, so it melted Y in place of Tb, and only the DFT relaxation tells the two apart. There Tb is trivalent, with its 4f electrons held in the core, so their levels are left out of the gap.", "check_against_measurements": "This method missed its check: for six elements, differences between mean shifts were 0.32 V off, where 0.25 was allowed and predicting no change gives 0.44. That supports a large change's direction, and not its size. The other quantities are unchecked. No measured shift was compared for Tb. Measured with Ti alone, in other stacks: about +0.25 V for 1 nm of its oxide (Maeng et al., Applied Physics Letters 96, 082905, 2010).", "limits": "There is no silicon channel, gate metal or fixed charge, and the layer was put at the interface by hand. The potentials have no explicit long-range electrostatics. PET-MAD's energies favour large dipoles more than r²SCAN's do, so it probably exaggerates differences between layers. The slab's free faces can set its gap. The melt's height is fixed by an assumed volume for each oxide, which the added thickness mostly repeats.", "note": "This is one small glass. Its step scatters from glass to glass by 0.6 to 1.2 V, depending on the layer, so only the mean of many is a prediction. A state's shares are as our DFT code divides it among the atoms, and another division would give other shares.", "caution": "Some of these results are doubtful; see the notes after them.", "zero_of_the_shifts": "The blank only adds HfO₂ to HfO₂, which should shift nothing, yet its vacuum step lies 0.26 ± 0.05 V from that of the stack with no layer, for an unknown cause. So the zero of these shifts is unsure by about that much, and those from the blank were mostly more negative than the measured ones. This layer's mean shift is negative from the blank and positive from the stack with no layer, so the calculation doesn't show which way it moves a threshold.", "threshold_shift_of_all_cells_V": {"mean": -0.257, "standard_error": 0.068, "cells": 128, "mean_from_the_stack_with_no_layer": 0.008}, "r2SCAN": {"vacuum_step_hafnia_less_silica_eV": -1.259, "slab_gap_eV": 3.684, "highest_filled_state_shares": {"O": 0.95, "Si": 0.04, "Hf": 0.0, "Tb": 0.01, "Ti": 0.0}, "lowest_empty_state_shares": {"O": 0.22, "Si": 0.01, "Hf": 0.03, "Tb": 0.01, "Ti": 0.73}, "threshold_shift_V": -0.571, "largest_force_left_eV_per_angstrom": 0.059, "dopants": {"Tb": {"effective_coordination_number": 5.57, "oxygen_bond_angstrom": 2.27, "share_of_its_oxygens_on_Si": 0.38, "share_of_its_oxygens_on_Hf": 0.69}, "Ti": {"effective_coordination_number": 4.14, "oxygen_bond_angstrom": 1.844, "share_of_its_oxygens_on_Si": 0.33, "share_of_its_oxygens_on_Hf": 0.56}}, "Si_O_Si_bridges": 37, "oxygens_on_one_Si": 21, "O_O_bonds": 0}, "structure_from_the_learned_potentials": {"cell_angstrom": [10.5, 10.5, 29.0], "elements": "O O Si O O Si O O O O Si Si O Si O O Si Si Si O Si O O O Si Si O O O O Si Si O O O O Si O O O O O Si O Si Si O Si O O O O Si O O O O O O O O Si O Si Si Si O O Si O O O O O Hf O O O O O O Hf Hf Hf Hf O Hf Hf O O O O O O O Hf O Hf O O O O O O Hf O Hf Hf O O Hf O Hf O O O O O Hf Hf Hf O O Hf O O O Hf O O O Hf Hf O O Hf O O O O Hf Hf O O Tb O Tb O O O Ti O O O Tb O O O O Tb O O Ti Tb Tb", "tags": "100111001101111001110010100101000110100000010100001100010110011111110101211221212111122111112222212112211222112221221111111122221112212212112222111111111111111111111", "positions_angstrom": [[2.064, 3.365, 11.909], [4.109, 6.675, 7.332], [1.584, 4.051, 7.856], [0.353, 9.115, 13.543], [6.95, 6.218, 10.954], [2.372, 3.006, 10.389], [2.352, 7.379, 5.579], [8.678, 5.124, 7.473], [1.986, 1.606, 9.596], [8.846, 3.752, 9.558], [1.629, 8.667, 6.3], [7.417, 3.678, 16.081], [0.139, 6.804, 9.459], [1.208, 7.982, 9.439], [1.33, 4.526, 14.277], [1.655, 8.47, 7.926], [7.398, 9.168, 8.389], [3.314, 6.791, 11.426], [7.237, 0.066, 11.189], [3.738, 9.233, 16.062], [3.836, 0.393, 6.157], [2.869, 3.189, 7.388], [2.258, 5.994, 12.332], [0.127, 3.354, 7.691], [1.316, 4.706, 12.674], [7.943, 5.652, 6.109], [7.91, 9.407, 5.289], [8.64, 0.315, 11.92], [6.96, 10.434, 7.468], [2.6, 7.576, 10.217], [5.672, 6.67, 7.752], [6.789, 10.482, 5.848], [5.194, 10.15, 5.607], [3.854, 10.349, 10.373], [4.306, 5.68, 10.774], [5.534, 3.272, 6.514], [0.369, 8.481, 15.02], [0.074, 8.82, 5.812], [6.182, 8.06, 8.448], [6.534, 6.389, 6.421], [7.602, 4.289, 5.236], [2.514, 9.981, 5.906], [3.943, 3.288, 6.158], [4.058, 2.459, 10.242], [9.007, 8.393, 6.014], [5.431, 2.452, 11.269], [3.984, 0.674, 7.763], [2.973, 6.073, 6.326], [8.116, 2.613, 7.139], [3.692, 1.853, 5.404], [0.688, 9.63, 16.151], [1.904, 4.23, 9.46], [9.042, 3.619, 7.987], [3.614, 4.779, 5.504], [7.008, 1.477, 5.203], [4.25, 7.802, 12.309], [8.846, 6.849, 5.462], [6.592, 3.846, 17.512], [7.441, 10.083, 15.983], [8.65, 8.45, 7.613], [5.913, 5.393, 8.72], [3.458, 0.918, 9.299], [6.421, 1.359, 10.656], [7.995, 0.829, 16.764], [5.018, 2.592, 14.445], [5.802, 5.299, 10.337], [1.615, 7.432, 15.174], [6.083, 3.871, 11.046], [7.038, 2.917, 5.973], [7.669, 9.654, 9.887], [1.665, 5.462, 7.078], [5.036, 2.064, 12.812], [0.49, 5.968, 23.79], [4.143, 7.827, 18.141], [2.685, 4.238, 19.643], [8.13, 7.709, 21.782], [5.41, 0.714, 21.977], [9.398, 4.339, 18.225], [8.174, 2.457, 23.736], [3.966, 9.498, 20.194], [0.484, 2.468, 23.795], [2.722, 0.568, 15.831], [2.844, 7.776, 19.713], [0.116, 5.981, 18.551], [7.914, 7.693, 19.555], [0.483, 9.471, 23.797], [6.882, 4.208, 23.363], [0.214, 9.428, 18.282], [6.849, 9.41, 19.39], [1.464, 0.542, 18.002], [9.324, 9.559, 20.055], [9.323, 5.973, 20.174], [8.13, 4.206, 21.778], [8.174, 9.454, 23.742], [5.409, 4.214, 21.973], [1.632, 7.719, 23.368], [0.16, 0.716, 21.979], [2.726, 0.65, 19.643], [2.88, 7.725, 21.781], [1.599, 2.552, 19.625], [4.632, 1.392, 15.456], [8.13, 0.706, 21.783], [5.409, 7.717, 21.975], [9.263, 2.353, 20.052], [5.253, 2.413, 18.497], [0.157, 7.718, 21.981], [4.294, 2.464, 22.262], [6.88, 7.709, 23.366], [4.006, 3.97, 18.071], [1.528, 5.958, 19.939], [1.63, 0.718, 23.371], [8.179, 5.953, 23.736], [9.545, 2.463, 22.265], [8.081, 5.122, 15.828], [5.733, 2.462, 23.79], [2.926, 9.47, 23.741], [6.878, 5.887, 19.572], [9.223, 0.529, 17.868], [8.015, 4.174, 19.675], [9.921, 9.291, 11.854], [2.498, 4.307, 15.802], [9.446, 7.675, 18.192], [4.112, 0.768, 18.09], [7.987, 0.7, 19.712], [2.881, 4.217, 21.777], [2.931, 5.969, 23.732], [2.928, 2.472, 23.739], [9.547, 5.963, 22.264], [6.724, 7.268, 14.629], [3.642, 6.033, 16.304], [4.054, 5.946, 20.059], [9.543, 9.466, 22.268], [6.879, 0.709, 23.368], [6.732, 2.538, 19.883], [5.737, 5.962, 23.787], [4.298, 5.965, 22.259], [1.492, 9.379, 19.837], [0.159, 4.213, 21.979], [6.864, 7.458, 17.431], [1.53, 7.65, 17.938], [1.635, 4.216, 23.366], [4.293, 9.466, 22.266], [5.732, 9.462, 23.794], [2.88, 0.723, 21.784], [6.668, 7.656, 12.55], [0.625, 9.246, 10.305], [5.616, 9.513, 17.438], [1.432, 4.611, 17.686], [4.059, 2.43, 20.154], [8.784, 7.757, 11.922], [7.882, 6.996, 15.881], [8.442, 2.346, 16.248], [10.358, 4.884, 12.106], [9.48, 7.704, 15.358], [5.231, 5.895, 18.073], [6.218, 9.77, 12.18], [6.781, 1.069, 17.876], [1.887, 2.414, 16.203], [3.975, 3.78, 14.599], [9.211, 5.677, 10.548], [2.632, 0.3, 13.943], [6.486, 3.189, 14.837], [2.869, 7.657, 16.494], [0.294, 2.529, 17.895], [3.963, 9.991, 12.492]]}, "structure_after_r2SCAN": {"cell_angstrom": [10.5, 10.5, 29.0], "elements": "O O Si O O Si O O O O Si Si O Si O O Si Si Si O Si O O O Si Si O O O O Si Si O O O O Si O O O O O Si O Si Si O Si O O O O Si O O O O O O O O Si O Si Si Si O O Si O O O O O Hf O O O O O O Hf Hf Hf Hf O Hf Hf O O O O O O O Hf O Hf O O O O O O Hf O Hf Hf O O Hf O Hf O O O O O Hf Hf Hf O O Hf O O O Hf O O O Hf Hf O O Hf O O O O Hf Hf O O Tb O Tb O O O Ti O O O Tb O O O O Tb O O Ti Tb Tb", "tags": "100111001101111001110010100101000110100000010100001100010110011111110101211221212111122111112222212112211222112221221111111122221112212212112222111111111111111111111", "positions_angstrom": [[2.192, 3.25, 11.875], [4.109, 6.675, 7.332], [1.584, 4.051, 7.856], [0.713, 8.94, 13.245], [7.021, 6.081, 10.969], [2.426, 2.937, 10.34], [2.352, 7.379, 5.579], [8.678, 5.124, 7.473], [1.992, 1.54, 9.588], [8.847, 3.725, 9.558], [1.629, 8.667, 6.3], [7.923, 3.322, 15.642], [0.243, 6.703, 9.478], [1.276, 7.912, 9.421], [1.629, 4.337, 14.24], [1.655, 8.47, 7.926], [7.398, 9.168, 8.389], [3.382, 6.671, 11.37], [7.347, 0.011, 11.138], [4.261, 8.942, 15.597], [3.836, 0.393, 6.157], [2.869, 3.189, 7.388], [2.29, 5.892, 12.24], [0.127, 3.354, 7.691], [1.44, 4.566, 12.652], [7.943, 5.652, 6.109], [7.91, 9.407, 5.289], [8.734, 0.303, 11.88], [6.96, 10.434, 7.468], [2.685, 7.521, 10.187], [5.672, 6.67, 7.752], [6.789, 10.482, 5.848], [5.194, 10.15, 5.607], [3.877, 10.239, 10.286], [4.351, 5.524, 10.753], [5.534, 3.272, 6.514], [0.823, 8.216, 14.674], [0.074, 8.82, 5.812], [6.182, 8.06, 8.448], [6.534, 6.389, 6.421], [7.602, 4.289, 5.236], [2.514, 9.981, 5.906], [3.943, 3.288, 6.158], [4.114, 2.348, 10.115], [9.007, 8.393, 6.014], [5.538, 2.298, 11.062], [3.984, 0.674, 7.763], [2.973, 6.073, 6.326], [8.116, 2.613, 7.139], [3.692, 1.853, 5.404], [1.131, 9.312, 15.848], [1.93, 4.181, 9.461], [9.042, 3.619, 7.987], [3.614, 4.779, 5.504], [7.008, 1.477, 5.203], [4.366, 7.638, 12.25], [8.846, 6.849, 5.462], [7.095, 3.494, 17.064], [8.017, 9.755, 15.51], [8.65, 8.45, 7.613], [5.913, 5.393, 8.72], [3.456, 0.851, 9.279], [6.531, 1.224, 10.428], [8.54, 0.496, 16.324], [5.426, 2.315, 14.172], [5.862, 5.203, 10.317], [2.11, 7.222, 14.758], [6.154, 3.733, 10.908], [7.038, 2.917, 5.973], [7.797, 9.551, 9.883], [1.665, 5.462, 7.078], [5.221, 1.802, 12.579], [1.067, 5.619, 23.364], [4.702, 7.525, 17.698], [3.224, 3.903, 19.234], [8.707, 7.36, 21.356], [5.986, 0.365, 21.551], [9.911, 4.053, 17.806], [8.751, 2.108, 23.31], [4.539, 9.148, 19.777], [1.061, 2.119, 23.369], [3.154, 0.295, 15.685], [3.415, 7.442, 19.29], [0.668, 5.667, 18.2], [8.443, 7.342, 19.138], [1.06, 9.122, 23.371], [7.459, 3.859, 22.937], [0.734, 9.078, 17.94], [7.402, 9.085, 18.972], [1.992, 0.198, 17.646], [9.877, 9.226, 19.641], [9.863, 5.64, 19.766], [8.707, 3.857, 21.352], [8.751, 9.105, 23.316], [5.986, 3.864, 21.547], [2.209, 7.37, 22.942], [0.736, 0.367, 21.553], [3.282, 0.299, 19.261], [3.457, 7.376, 21.355], [2.165, 2.198, 19.274], [5.077, 1.139, 15.217], [8.707, 0.356, 21.357], [5.986, 7.368, 21.549], [9.821, 2.013, 19.611], [5.769, 2.052, 18.024], [0.734, 7.369, 21.555], [4.871, 2.115, 21.836], [7.457, 7.36, 22.94], [4.512, 3.615, 17.607], [2.076, 5.649, 19.592], [2.207, 0.369, 22.945], [8.756, 5.604, 23.31], [10.122, 2.114, 21.839], [8.566, 4.775, 15.386], [6.31, 2.113, 23.364], [3.502, 9.121, 23.315], [7.411, 5.522, 19.181], [9.733, 0.196, 17.464], [8.545, 3.829, 19.261], [10.002, 9.248, 11.763], [2.989, 3.996, 15.571], [9.997, 7.34, 17.798], [4.624, 0.388, 17.68], [8.493, 0.355, 19.288], [3.458, 3.868, 21.351], [3.508, 5.62, 23.306], [3.505, 2.123, 23.313], [10.124, 5.614, 21.838], [7.059, 6.993, 14.525], [4.116, 5.748, 15.924], [4.613, 5.594, 19.6], [10.12, 9.116, 21.842], [7.456, 0.36, 22.942], [7.278, 2.181, 19.415], [6.314, 5.613, 23.361], [4.874, 5.616, 21.833], [2.054, 9.025, 19.458], [0.736, 3.864, 21.553], [7.47, 7.117, 17.136], [2.076, 7.314, 17.545], [2.212, 3.867, 22.94], [4.87, 9.117, 21.84], [6.309, 9.113, 23.368], [3.457, 0.374, 21.358], [6.764, 7.572, 12.5], [0.675, 9.202, 10.222], [6.179, 9.157, 16.938], [1.978, 4.27, 17.44], [4.639, 2.089, 19.714], [8.886, 7.7, 11.873], [8.409, 6.632, 15.555], [8.961, 2.019, 15.824], [10.438, 4.694, 12.182], [9.972, 7.366, 14.988], [5.766, 5.557, 17.634], [6.33, 9.704, 12.114], [7.298, 0.707, 17.411], [2.366, 2.134, 15.968], [4.451, 3.556, 14.337], [9.316, 5.591, 10.625], [2.831, 0.218, 13.826], [6.956, 2.832, 14.424], [3.38, 7.376, 16.066], [0.757, 2.195, 17.606], [4.066, 9.831, 12.375]]}, "notes_on_the_results": {"known_limit": "Where our DFT code holds a lanthanide's 4f shell in the core, it uses pslibrary's PAW files with an added f projector. That projector was set by agreement with VASP, so a repeat in VASP isn't wholly independent. "}, "run_times": ["melt and quench of 2 cells with the learned potential PET-MAD, 64 runs (165 atoms): 2,053 to 5,616 s each on 4 vCPUs (AMD EPYC, Intel Xeon).", "r²SCAN relaxation in our DFT code, 128 runs (165 atoms): 130 to 933 s each on 16 vCPUs (AMD EPYC, Intel Xeon).", "HSE06 single point in our DFT code, 4 runs (165 atoms): 661 to 766 s each on 16 vCPUs (AMD EPYC)."]}